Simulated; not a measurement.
{"formula": "CaBi2", "space_group": "Cmcm", "property": "sound speeds, the Debye temperature, and rough estimates of the thermal conductivity", "method": {"name": "Christoffel's equation for sound, starting from the crystal as relaxed in vdW-DF2", "program": "VASP 6.6.1", "in_general": "The elastic constants, from strained cells in the ground state's own method, give the speeds and the Debye temperature. Cahill's model gives the conductivity of a glass, and Slack's formula a rough one for the crystal, with no scattering calculated and the anharmonicity guessed from Poisson's ratio. In our test on 51 measured crystals, with r²SCAN's elastic constants, Slack's was typically off by a factor of 2.6, either way. The ground state's own program gives the stresses. Our own scripts fit the elastic constants to them, and apply the published formulas."}, "structure": {"cell": {"a": 4.851, "b": 18.024, "c": 4.754}, "sites": [["Ca", "4c", 0, 0.1018, 0.25], ["Bi", "4c", 0, 0.4376, 0.25], ["Bi", "4c", 0, 0.7396, 0.25]], "relaxed_in": "vdW-DF2", "starting_structure": "a measured one from the Crystallography Open Database"}, "values": {"longitudinal_sound_speed_of_a_polycrystal_in_km/s": null, "shear_sound_speed_of_a_polycrystal_in_km/s": null, "Debye_mean_of_the_sound_speeds_in_km/s": null, "highest_sound_speed_in_any_direction_in_km/s": null, "lowest_sound_speed_in_any_direction_in_km/s": null, "acoustic_impedance_of_a_polycrystal_in_MRayl": null, "Debye_temperature_from_the_elastic_constants_in_K": null, "least_lattice_thermal_conductivity_at_300_K_by_Cahill's_model_in_W/(m_K)": null, "lattice_thermal_conductivity_at_300_K_by_Slack's_formula_in_W/(m_K)": null}, "notes_on_the_results": {"notes": ["Sound, from the elastic constants by VASP's vdW-DF2: not settled. Two cells with opposite strains lie on average 1.41 meV per atom lower than they would if their stress were linear in the strain, so the stresses give no reliable elastic constants. That happens where a strain of that size tips the atoms towards another arrangement."]}, "run_times": {"this_calculation": ["The learned potential PET-OMat, finite-difference Hessian to precondition DFT's relaxation, 7 runs (6 atoms): 7 to 11 s each on 4 vCPUs (Intel Xeon), summing to 73 s.", "VASP, vdW-DF2 relaxation in a fixed cell for the elastic constants, 7 runs (6 atoms, 14×14×14 k-mesh): from 32 min (3 steps) to 3.9 h (12 steps) on 16 vCPUs, summing to 11 h.", "VASP, vdW-DF2 single point for the elastic constants (6 atoms, 14×14×14 k-mesh): 13 min on 16 vCPUs (Intel Xeon).", "Together these used 176 vCPU-hours."]}}